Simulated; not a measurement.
{"formula": "GaSbF6", "space_group": "C2/m", "property": "lattice thermal conductivity", "of": {"temperature_K": 300}, "method": {"name": "harmonic phonons by finite displacements in r²SCAN", "program": "Our DFT code for the forces and phonopy 4.13 for the interpolation, with our own scripts for the force constants and sums", "known_error": "In our tests of r²SCAN, 11 of 136 crystals with a measured structure had an imaginary mode, and in 7 crystals whose lowest mode was at 20i to 73i cm⁻¹, VASP's lay within 9 cm⁻¹ of it."}, "notes": ["Wavevectors q are in the reciprocal axes of the conventional cell.", "The values leave out spin–orbit coupling.", "The remaining notes are on the crystal's structure and ground state.", "The gap of a halide in r²SCAN is typically 25 to 35% too narrow, by our tests."], "structure": {"cell": {"a": 9.471, "b": 5.776, "c": 5.498, "beta": 124.74}, "sites": [["Ga", "2a", 0, 0, 0], ["Sb", "2d", 0, 0.5, 0.5], ["F", "4i", 0.2297, 0, 0.1106], ["F", "8j", 0.0583, 0.2316, 0.2865]], "relaxed_in": "r²SCAN", "starting_structure": "a calculated one from the Alexandria database"}, "values": {"conductivity_W_per_m_K": null}, "ground_state": {"method": "r²SCAN", "program": "our DFT code", "energy_above_hull_meV_per_atom": 98, "magnetic_order": "none"}, "notes_on_the_results": {"notes": ["No conductivity was calculated, since the Boltzmann equation needs every phonon to be real.", "There are imaginary modes at 6 of the 6 wavevectors that were calculated. The lowest calculated mode is 96i cm⁻¹ at q = (1/2, 1/2, 1/2). It has 83% of its kinetic energy on F and 15% on Ga. F moves furthest. So the crystal would distort at 0 K, unless zero-point motion prevents it. Heat can make such a structure stable, which harmonic phonons can't show."]}, "run_times": {"this_property": ["Our DFT code, r²SCAN single point, 69 runs: from 9 s (8 atoms, 96 k-points) to 26 s (16 atoms, 48 k-points) on 4 vCPUs (Intel Xeon), summing to 23 min.", "Our DFT code, r²SCAN DFPT permittivity and Born charges with their ground state (8 atoms, 72 k-points, further k-points of its own for the field's response): 12 s on 16 vCPUs (Intel Xeon).", "phonopy, phonon spectrum and thermal properties from given force constants (8 atoms): 3 s on 4 vCPUs (AMD EPYC).", "phonopy, phonon density of states from given force constants (8 atoms): 3 s on 4 vCPUs (AMD EPYC).", "Together these used 94 vCPU-minutes."]}}